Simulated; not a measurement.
{"formula": "Al1.5Sc0.5O3", "space_group": "R-3c", "property": "random alloy", "of": {"alloy": "(Al1-xScx)2O3", "x": 0.25}, "method": {"name": "r²SCAN on a special quasirandom cell of 120 atoms, at 0 K and without the entropy of mixing; the gap is HSE06's without spin–orbit coupling, self-consistent on one k-point, plus what a dense mesh adds in the end members, and with degenerate band edges averaged", "program": "The DFT code, and icet 4.0 for the arrangement"}, "notes": ["The distances are means over each shared site's 6 nearest atoms.", "The formation energy is relative to fcc Al, hcp Sc (ferromagnetic in r²SCAN, unlike the real metal; the moments lower that metal by about 40 meV per Sc atom) and O₂ molecules.", "Coordinates of k are in the reciprocal axes of the conventional cell."], "caution": "Some of these results are doubtful; see the notes after them.", "structure": {"cell": {"a": 4.916, "c": 13.296}, "sites": [[{"Al": 0.75, "Sc": 0.25}, "12c", 0, 0, 0.146], ["O", "18e", 0.3041, 0, 0.25]], "relaxed_in": "r²SCAN", "starting_structure": "one between the relaxed Al2O3 and Sc2O3, both begun in the structure of Al2O3, which is a measured one from the Crystallography Open Database"}, "values": {"band_gap_eV": 6.57, "band_gap_with_spin_orbit_eV": 6.57, "gap_type": null, "bowing_at_this_x_eV": null, "end_members_gaps_in_this_structure_eV": {"Al2O3": 8.1, "Sc2O3": 6.03}, "mixing_energy_meV_per_atom": 63.6, "interaction_parameter_eV_per_shared_site": 0.848, "formation_energy_eV_per_atom": -3.372, "density_g_per_cm3": 3.97, "volume_Å3_per_atom": 9.27, "volume_above_vegards_law_percent": 0.5, "mean_nearest_neighbour_distances_Å": {"Al–O": 1.94, "Sc–O": 2.08}}, "ground_state": {"method": "r²SCAN", "program": "dft", "energy_above_hull_meV_per_atom": 74}, "notes_on_the_results": {"notes": ["The conduction bottom has only 15% of its weight near k = (0.29, 0.29, 0), unlike an end member's, so the gap counts as neither direct nor indirect. It may be narrower in a larger cell.", "The bowing has no value, since a band edge is unlike the end members'. Taken as they stand, the gaps would give 17.50 eV.", "That figure is of the gap from Γ to near k = (0.29, 0.29, 0), which is 11.12 eV in Al2O3 and 6.03 in Sc2O3.", "Among measured and predicted phases the hull is of Al2O3 (R-3c) and Sc3AlO6 (R-3), and lies 10 meV per atom below the end members in this structure, from which the mixing energy is taken.", "The structure is the supercell's average, in Al2O3's symmetry, and the atoms lie up to 0.23 Å from its sites. A learned potential took the relaxation's first steps, and DFT finished it."], "on_the_method": {"known_error": "In our tests on 19 crystals other than halides to which it gave over 6 eV, HSE06 missed the measured gap, mostly an edge of absorption, by 0.65 eV on average, and was usually too narrow."}}, "run_times": {"this_property": ["r²SCAN single point, 7 runs (10 atoms): from 3 s (100 k-points, spin-polarised) to 9 s (4×4×4 k-mesh, spin-polarised) on 4 vCPUs, summing to 42 s.", "r²SCAN relaxation, 4 runs (10 atoms): from 5 s (100 k-points, 5 steps) to 8 s (50 k-points, 6 steps) on 4 vCPUs, summing to 27 s.", "r²SCAN relaxation (120 atoms, 2×2×2 k-mesh, 4 steps): 50 s on 16 vCPUs (AMD EPYC).", "r²SCAN single point with band energies, 7 runs (10 atoms): from 2 s (100 k-points, bands at 3 k-points) to 11 s (108 k-points, bands at 66 k-points) on 4 vCPUs, summing to 39 s.", "r²SCAN single point with band energies (120 atoms, 1 k-point, bands at 4 k-points): 19 s on 16 vCPUs (AMD EPYC).", "The learned potential PET-MAD, first guess at the structure, which DFT may not use (10 atoms): 16 s on 4 vCPUs (AMD EPYC).", "The learned potential PET-MAD, relaxations of the shaken end members, with the choice of their supercell (120 atoms): 50 s on 4 vCPUs (AMD EPYC).", "HSE06 single point with band energies, 4 runs (10 atoms, bands at 3 k-points): from 8 s (4×4×4 k-mesh) to 16 s (12 k-points) on 16 vCPUs (AMD EPYC), summing to 44 s.", "icet and the learned potential PET-MAD, search for a special quasirandom structure, and its relaxation to start DFT from (120 atoms): 65 s on 4 vCPUs (AMD EPYC).", "r²SCAN+SOC single point with band energies, 2 runs (10 atoms, 12 k-points, bands at 3 k-points): 6 to 9 s each on 4 vCPUs (AMD EPYC).", "HSE06 single point with unfolded bands (120 atoms, 1 k-point, bands at 2 k-points): 8.8 min on 16 vCPUs (AMD EPYC).", "Together these used 3.1 vCPU-hours.", "Its runs, timed or not, include those on its pure end members."]}}